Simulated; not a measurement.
{"formula": "YIrAl", "space_group": "Pbcm", "property": "Mössbauer parameters", "of": {"nucleus": "193Ir"}, "method": {"name": "r²SCAN", "program": "dft", "known_error": "These runs use's own PAW data, which differ from the ground state's."}, "notes": ["Spin–orbit coupling is left out, which can move the gradients at and beside Ir. In our tests it moved some heavy elements' by next to nothing, and Bi's in Bi₂Se₃ by over half."], "caution": "The crystal's structure or ground state is in some doubt; see the notes after the results.", "structure": {"cell": {"a": 5.581, "b": 7.599, "c": 5.542}, "sites": [["Y", "4d", 0.1451, 0.0983, 0.25], ["Ir", "4d", 0.3411, 0.4741, 0.25], ["Al", "4c", 0.6, 0.25, 0]], "relaxed_in": "r²SCAN", "starting_structure": "a calculated one from the Open Quantum Materials Database"}, "values": {"sites": {"Ir": {"isomer_shift_mm_per_s": 1.4, "quadrupole_splitting_mm_per_s": 3.15, "Vzz_1e21_V_per_m2": 19.5, "asymmetry": 0.54, "Vzz_axis": "at 75° to its shortest bond (to Al)"}}}, "ground_state": {"method": "r²SCAN", "program": "dft", "energy_above_hull_meV_per_atom": 25, "magnetic_order": "none"}, "notes_on_the_results": {"notes": ["The parameters are for atoms at rest. Velocities are for the γ ray of 73 keV. The splitting has the sign of eQVzz, for the ground level's tabulated quadrupole moment Q of +751 mb (Stone, IAEA, INDC(NDS)-0833, 2021).", "By Löwdin's projections in the DFT code, Ir's d orbitals hold 8.21 electrons, and dxy + dx²−y² − (dxz + dyz)/2 − dz² is −0.10, with z along the axis of Vzz. These counts move charge from anions to cations, so they compare only between sites with like neighbours, and to about 0.03 electron. A positive imbalance makes Vzz more positive, but uneven p orbitals, which aren't counted, often outweigh it.", "The isomer shift is against Ir metal, from the density at the nucleus by a straight line that is fitted to the measured shifts of 7 sites. So few sites make the known error itself unsure, and five of them are complex ions, which we calculated in salts of our own choice.", "The remaining notes are on the crystal's structure and ground state.", "The crystal lies 25 meV per atom above another structure of this formula, one built by analogy with a form of CeIrAl, in space group Pnma."]}, "run_times": {"this_property": ["r²SCAN single point with electric field gradients (12 atoms, 768 k-points): 41 s on 4 vCPUs (Intel Xeon).", "r²SCAN single point with electric field gradients on a coarser k-mesh as a check (12 atoms, 392 k-points): 28 s on 4 vCPUs (Intel Xeon).", "r²SCAN single point (12 atoms, 392 k-points): 12 s on 16 vCPUs (AMD EPYC).", "Together these used 7.8 vCPU-minutes."]}}